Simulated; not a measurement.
{"material": "amorphous B₂Ca₂O₅ on 4H-SiC", "family": "amorphous insulators on GaN and silicon carbide", "design": {"channel": "4H-SiC", "host": "B", "guest": "Ca", "share": 0.5, "nitrogen": 0}, "what": "one periodic stack of amorphous B₂Ca₂O₅ and 4H-SiC(0001), with two interfaces", "formula": "Ca26B26C120H24O77Si120", "method": "Quenched from the melt with the learned potential PET-MAD, and partly relaxed in r²SCAN with the channel's inner planes held. The barriers use this stack's line-up, HSE06 edges for the channel, and dielectric-dependent PBE0 edges for the vibrating glass. The channel is two mirrored halves, whose backs are capped with hydrogen and face each other across a gap.", "check_against_measurements": {"summary": "Barriers for holes were compared with 18 photoemission values from three groups, mostly of simple oxides on GaN. A change of insulator within one group's values was 0.63 eV off, against 1.03 eV for predicting no change, but among the metal oxides alone it was hardly better than predicting no change. Barriers for electrons failed the same check (1.6 eV off, no better than no change), and oxynitrides, the interface's own dipole and the other properties are unchecked.", "properties": {"barrier for holes": {"bar": "missed, with an error in a change of 0.63 eV, where 0.5 was allowed and predicting no change gives 1.03", "least_change_taken_as_resolved": "0.65 eV"}}, "failed": {"barrier for electrons": "an error in a change of 1.63 eV, against a bar of 0.50 and 1.60 for predicting no change"}}, "known_limit": "Against 12 measured cases on GaN and SiC, ten of this method's conduction edges were within about 0.8 eV, as often high as low. MgO's was about 3 eV too low, and that of an oxide of Al and Ti 1.5 eV too high. So a change in the barrier for electrons between insulators was no better than predicting none.", "caveats": ["By our own rule, a cell is partly crystallised if its cations' strongest Bragg peak is over half a perfect crystal's. Glassy ones have 0.15 to 0.4 of it, and some lie between.", "The hybrid's gaps of these glasses can miss those of real films by about 2 eV either way. Silica's is 9.9 eV against a measured 8.9 (Afanas'ev and Stesmans, 2000), and MgO's barriers on GaN are 2.3 eV for holes and 0.1 for electrons, against a measured 1.2 and 2.8 (Supardan and colleagues, 2019)."], "quench_ps": 13.8, "partly_crystallised": false, "strongest_bragg_peak_of_the_cations": 0.165, "barriers_ev": {"electrons": 0.0, "holes": 4.112}, "r2scan_gap_at_one_k_point_ev": 1.168, "largest_force_left_ev_angstrom": 0.28, "structure_from_learned_potential": {"lattice_angstrom": [[9.228, 5.328, 0.0], [-9.228, 5.328, 0.0], [0.0, 0.0, 55.505]], "sites_fractional": [["Si", 0.9997, 0.4951, 0.4937], ["Si", 0.169, 0.8357, 0.492], ["Si", 0.0001, 0.9986, 0.4917], ["Si", 0.1637, 0.333, 0.4922], ["Si", 0.3281, 0.6635, 0.4957], ["Si", 0.3321, 0.1619, 0.4928], ["Si", 0.4963, 0.4975, 0.4958], ["Si", 0.6644, 0.8333, 0.4951], ["Si", 0.492, 0.9991, 0.4928], ["Si", 0.6667, 0.3347, 0.496], ["Si", 0.8369, 0.6739, 0.4934], ["Si", 0.8378, 0.1699, 0.4938], ["C", 0.1639, 0.6649, 0.4827], ["C", 0.3314, 0.9997, 0.48], ["C", 0.1667, 0.1666, 0.4822], ["C", 0.3327, 0.4997, 0.4828], ["C", 0.4969, 0.8319, 0.4833], ["C", 0.4991, 0.3326, 0.4833], ["C", 0.6649, 0.6657, 0.4834], ["C", 0.8321, 0.9999, 0.4826], ["C", 0.6668, 0.1665, 0.4835], ["C", 0.8342, 0.5026, 0.4838], ["C", 0.0015, 0.8341, 0.481], ["C", 0.9989, 0.3326, 0.4807], ["Si", 0.1663, 0.666, 0.4486], ["Si", 0.3333, 0.0, 0.4473], ["Si", 0.1669, 0.1669, 0.4481], ["Si", 0.3337, 0.5005, 0.4488], ["Si", 0.4992, 0.8326, 0.449], ["Si", 0.5002, 0.3336, 0.449], ["Si", 0.6657, 0.6661, 0.449], ["Si", 0.8324, 0.9999, 0.4485], ["Si", 0.6668, 0.1668, 0.449], ["Si", 0.8333, 0.5004, 0.449], ["Si", 0.0001, 0.833, 0.4476], ["Si", 0.9996, 0.3333, 0.4477], ["C", 0.1667, 0.5, 0.4371], ["C", 0.3333, 0.8333, 0.4371], ["C", 0.1667, 1.0, 0.4371], ["C", 0.3333, 0.3333, 0.4371], ["C", 0.5, 0.6667, 0.4371], ["C", 0.5, 0.1667, 0.4371], ["C", 0.6667, 0.5, 0.4371], ["C", 0.8333, 0.8333, 0.4371], ["C", 0.6667, 1.0, 0.4371], ["C", 0.8333, 0.3333, 0.4371], ["C", 0.0, 0.6667, 0.4371], ["C", 0.0, 0.1667, 0.4371], ["Si", 0.1667, 0.5, 0.403], ["Si", 0.3333, 0.8333, 0.403], ["Si", 0.1667, 1.0, 0.403], ["Si", 0.3333, 0.3333, 0.403], ["Si", 0.5, 0.6667, 0.403], ["Si", 0.5, 0.1667, 0.403], ["Si", 0.6667, 0.5, 0.403], ["Si", 0.8333, 0.8333, 0.403], ["Si", 0.6667, 1.0, 0.403], ["Si", 0.8333, 0.3333, 0.403], ["Si", 0.0, 0.6667, 0.403], ["Si", 0.0, 0.1667, 0.403], ["C", 0.1667, 0.6667, 0.3916], ["C", 0.3333, 0.0, 0.3916], ["C", 0.1667, 0.1667, 0.3916], ["C", 0.3333, 0.5, 0.3916], ["C", 0.5, 0.8333, 0.3916], ["C", 0.5, 0.3333, 0.3916], ["C", 0.6667, 0.6667, 0.3916], ["C", 0.8333, 0.0, 0.3916], ["C", 0.6667, 0.1667, 0.3916], ["C", 0.8333, 0.5, 0.3916], ["C", 0.0, 0.8333, 0.3916], ["C", 0.0, 0.3333, 0.3916], ["Si", 0.1667, 0.6667, 0.3576], ["Si", 0.3333, 0.0, 0.3576], ["Si", 0.1667, 0.1667, 0.3576], ["Si", 0.3333, 0.5, 0.3576], ["Si", 0.5, 0.8333, 0.3576], ["Si", 0.5, 0.3333, 0.3576], ["Si", 0.6667, 0.6667, 0.3576], ["Si", 0.8333, 0.0, 0.3576], ["Si", 0.6667, 0.1667, 0.3576], ["Si", 0.8333, 0.5, 0.3576], ["Si", 0.0, 0.8333, 0.3576], ["Si", 0.0, 0.3333, 0.3576], ["C", 1.0, 0.5, 0.3464], ["C", 0.1667, 0.8333, 0.3464], ["C", 0.0, 0.0, 0.3464], ["C", 0.1667, 0.3333, 0.3464], ["C", 0.3333, 0.6667, 0.3464], ["C", 0.3333, 0.1667, 0.3464], ["C", 0.5, 0.5, 0.3464], ["C", 0.6667, 0.8333, 0.3464], ["C", 0.5, 1.0, 0.3464], ["C", 0.6667, 0.3333, 0.3464], ["C", 0.8333, 0.6667, 0.3464], ["C", 0.8333, 0.1667, 0.3464], ["Si", 1.0, 0.5, 0.3123], ["Si", 0.1667, 0.8333, 0.3123], ["Si", 0.0, 0.0, 0.3123], ["Si", 0.1667, 0.3333, 0.3123], ["Si", 0.3333, 0.6667, 0.3123], ["Si", 0.3333, 0.1667, 0.3123], ["Si", 0.5, 0.5, 0.3123], ["Si", 0.6667, 0.8333, 0.3123], ["Si", 0.5, 1.0, 0.3123], ["Si", 0.6667, 0.3333, 0.3123], ["Si", 0.8333, 0.6667, 0.3123], ["Si", 0.8333, 0.1667, 0.3123], ["C", 0.1667, 0.6667, 0.3009], ["C", 0.3333, 0.0, 0.3009], ["C", 0.1667, 0.1667, 0.3009], ["C", 0.3333, 0.5, 0.3009], ["C", 0.5, 0.8333, 0.3009], ["C", 0.5, 0.3333, 0.3009], ["C", 0.6667, 0.6667, 0.3009], ["C", 0.8333, 0.0, 0.3009], ["C", 0.6667, 0.1667, 0.3009], ["C", 0.8333, 0.5, 0.3009], ["C", 0.0, 0.8333, 0.3009], ["C", 0.0, 0.3333, 0.3009], ["H", 0.1667, 0.6667, 0.2816], ["H", 0.3333, 0.0, 0.2816], ["H", 0.1667, 0.1667, 0.2816], ["H", 0.3333, 0.5, 0.2816], ["H", 0.5, 0.8333, 0.2816], ["H", 0.5, 0.3333, 0.2816], ["H", 0.6667, 0.6667, 0.2816], ["H", 0.8333, 0.0, 0.2816], ["H", 0.6667, 0.1667, 0.2816], ["H", 0.8333, 0.5, 0.2816], ["H", 0.0, 0.8333, 0.2816], ["H", 0.0, 0.3333, 0.2816], ["Si", 0.9953, 0.4965, 0.9986], ["Si", 0.1637, 0.8357, 0.0017], ["Si", 0.0005, 0.9953, 0.0003], ["Si", 0.1661, 0.3344, 0.999], ["Si", 0.3336, 0.6703, 0.9977], ["Si", 0.337, 0.1674, 0.9998], ["Si", 0.503, 0.5022, 0.9986], ["Si", 0.669, 0.8351, 0.9986], ["Si", 0.4994, 0.0035, 0.0012], ["Si", 0.6605, 0.3291, 0.0009], ["Si", 0.8381, 0.6709, 0.0019], ["Si", 0.8338, 0.166, 0.9982], ["C", 0.1648, 0.6659, 0.0103], ["C", 0.3323, 0.0002, 0.0122], ["C", 0.1677, 0.1661, 0.0102], ["C", 0.3346, 0.5032, 0.01], ["C", 0.5006, 0.8349, 0.0103], ["C", 0.4985, 0.335, 0.0118], ["C", 0.6679, 0.6686, 0.0111], ["C", 0.8352, 0.0008, 0.0105], ["C", 0.6687, 0.1668, 0.0118], ["C", 0.8301, 0.4977, 0.0109], ["C", 0.0007, 0.8348, 0.0137], ["C", 0.9987, 0.3328, 0.0107], ["Si", 0.1665, 0.6659, 0.0448], ["Si", 0.3331, 0.0002, 0.0458], ["Si", 0.167, 0.1667, 0.0448], ["Si", 0.3336, 0.5009, 0.0445], ["Si", 0.5, 0.8331, 0.0448], ["Si", 0.4995, 0.334, 0.0454], ["Si", 0.6664, 0.667, 0.0451], ["Si", 0.8336, 0.0003, 0.0448], ["Si", 0.6677, 0.1667, 0.0454], ["Si", 0.8327, 0.4991, 0.0452], ["Si", 0.0001, 0.834, 0.0464], ["Si", 0.9996, 0.3332, 0.0448], ["C", 0.1667, 0.5, 0.0566], ["C", 0.3333, 0.8333, 0.0566], ["C", 0.1667, 1.0, 0.0566], ["C", 0.3333, 0.3333, 0.0566], ["C", 0.5, 0.6667, 0.0566], ["C", 0.5, 0.1667, 0.0566], ["C", 0.6667, 0.5, 0.0566], ["C", 0.8333, 0.8333, 0.0566], ["C", 0.6667, 1.0, 0.0566], ["C", 0.8333, 0.3333, 0.0566], ["C", 0.0, 0.6667, 0.0566], ["C", 0.0, 0.1667, 0.0566], ["Si", 0.1667, 0.5, 0.0907], ["Si", 0.3333, 0.8333, 0.0907], ["Si", 0.1667, 1.0, 0.0907], ["Si", 0.3333, 0.3333, 0.0907], ["Si", 0.5, 0.6667, 0.0907], ["Si", 0.5, 0.1667, 0.0907], ["Si", 0.6667, 0.5, 0.0907], ["Si", 0.8333, 0.8333, 0.0907], ["Si", 0.6667, 1.0, 0.0907], ["Si", 0.8333, 0.3333, 0.0907], ["Si", 0.0, 0.6667, 0.0907], ["Si", 0.0, 0.1667, 0.0907], ["C", 0.1667, 0.6667, 0.1021], ["C", 0.3333, 0.0, 0.1021], ["C", 0.1667, 0.1667, 0.1021], ["C", 0.3333, 0.5, 0.1021], ["C", 0.5, 0.8333, 0.1021], ["C", 0.5, 0.3333, 0.1021], ["C", 0.6667, 0.6667, 0.1021], ["C", 0.8333, 0.0, 0.1021], ["C", 0.6667, 0.1667, 0.1021], ["C", 0.8333, 0.5, 0.1021], ["C", 0.0, 0.8333, 0.1021], ["C", 0.0, 0.3333, 0.1021], ["Si", 0.1667, 0.6667, 0.1361], ["Si", 0.3333, 0.0, 0.1361], ["Si", 0.1667, 0.1667, 0.1361], ["Si", 0.3333, 0.5, 0.1361], ["Si", 0.5, 0.8333, 0.1361], ["Si", 0.5, 0.3333, 0.1361], ["Si", 0.6667, 0.6667, 0.1361], ["Si", 0.8333, 0.0, 0.1361], ["Si", 0.6667, 0.1667, 0.1361], ["Si", 0.8333, 0.5, 0.1361], ["Si", 0.0, 0.8333, 0.1361], ["Si", 0.0, 0.3333, 0.1361], ["C", 1.0, 0.5, 0.1473], ["C", 0.1667, 0.8333, 0.1473], ["C", 0.0, 0.0, 0.1473], ["C", 0.1667, 0.3333, 0.1473], ["C", 0.3333, 0.6667, 0.1473], ["C", 0.3333, 0.1667, 0.1473], ["C", 0.5, 0.5, 0.1473], ["C", 0.6667, 0.8333, 0.1473], ["C", 0.5, 1.0, 0.1473], ["C", 0.6667, 0.3333, 0.1473], ["C", 0.8333, 0.6667, 0.1473], ["C", 0.8333, 0.1667, 0.1473], ["Si", 1.0, 0.5, 0.1814], ["Si", 0.1667, 0.8333, 0.1814], ["Si", 0.0, 0.0, 0.1814], ["Si", 0.1667, 0.3333, 0.1814], ["Si", 0.3333, 0.6667, 0.1814], ["Si", 0.3333, 0.1667, 0.1814], ["Si", 0.5, 0.5, 0.1814], ["Si", 0.6667, 0.8333, 0.1814], ["Si", 0.5, 1.0, 0.1814], ["Si", 0.6667, 0.3333, 0.1814], ["Si", 0.8333, 0.6667, 0.1814], ["Si", 0.8333, 0.1667, 0.1814], ["C", 0.1667, 0.6667, 0.1928], ["C", 0.3333, 0.0, 0.1928], ["C", 0.1667, 0.1667, 0.1928], ["C", 0.3333, 0.5, 0.1928], ["C", 0.5, 0.8333, 0.1928], ["C", 0.5, 0.3333, 0.1928], ["C", 0.6667, 0.6667, 0.1928], ["C", 0.8333, 0.0, 0.1928], ["C", 0.6667, 0.1667, 0.1928], ["C", 0.8333, 0.5, 0.1928], ["C", 0.0, 0.8333, 0.1928], ["C", 0.0, 0.3333, 0.1928], ["H", 0.1667, 0.6667, 0.2121], ["H", 0.3333, 0.0, 0.2121], ["H", 0.1667, 0.1667, 0.2121], ["H", 0.3333, 0.5, 0.2121], ["H", 0.5, 0.8333, 0.2121], ["H", 0.5, 0.3333, 0.2121], ["H", 0.6667, 0.6667, 0.2121], ["H", 0.8333, 0.0, 0.2121], ["H", 0.6667, 0.1667, 0.2121], ["H", 0.8333, 0.5, 0.2121], ["H", 0.0, 0.8333, 0.2121], ["H", 0.0, 0.3333, 0.2121], ["Ca", 0.3091, 0.4891, 0.5512], ["O", 0.304, 0.2926, 0.5712], ["Ca", 0.5284, 0.8775, 0.9456], ["O", 0.2088, 0.8001, 0.5952], ["Ca", 0.557, 0.5324, 0.6833], ["O", 0.1765, 0.5803, 0.6107], ["O", 0.1714, 0.7608, 0.8843], ["O", 0.6694, 0.9837, 0.8277], ["O", 0.5121, 0.1533, 0.9374], ["O", 0.497, 0.5914, 0.8824], ["Ca", 0.2471, 0.7854, 0.6744], ["O", 0.9988, 0.982, 0.5213], ["B", 0.2511, 0.1705, 0.9094], ["O", 0.5727, 0.1158, 0.8337], ["O", 0.6726, 0.8198, 0.6617], ["B", 0.5274, 0.2356, 0.9177], ["Ca", 0.4439, 0.0024, 0.5933], ["B", 0.5666, 0.9709, 0.8823], ["O", 0.7846, 0.6659, 0.6023], ["B", 0.0039, 0.8325, 0.9623], ["O", 0.3085, 0.6503, 0.5243], ["O", 0.6977, 0.358, 0.8504], ["O", 0.5174, 0.6847, 0.9223], ["O", 0.3155, 0.4484, 0.6678], ["O", 0.9023, 0.8647, 0.5576], ["B", 0.5785, 0.6528, 0.9026], ["O", 0.8686, 0.1935, 0.5234], ["B", 0.4938, 0.1609, 0.963], ["O", 0.4806, 0.8997, 0.8615], ["Ca", 0.9649, 0.8051, 0.8994], ["O", 0.6053, 0.894, 0.7366], ["O", 0.4345, 0.7941, 0.5664], ["B", 0.0811, 0.4523, 0.9077], ["B", 0.01, 0.3333, 0.532], ["O", 0.1393, 0.8411, 0.9724], ["O", 0.7896, 0.6107, 0.6735], ["B", 0.4283, 0.1689, 0.6892], ["O", 0.4071, 0.2215, 0.9051], ["O", 0.98, 0.4911, 0.9693], ["O", 0.9623, 0.3302, 0.9149], ["B", 0.2665, 0.1779, 0.5883], ["O", 0.4878, 0.4945, 0.5251], ["O", 0.5097, 0.5033, 0.6411], ["O", 0.3126, 0.9891, 0.5563], ["B", 0.5708, 0.2381, 0.8461], ["O", 0.6309, 0.1627, 0.5699], ["O", 0.0261, 0.337, 0.5568], ["Ca", 0.4927, 0.2508, 0.5534], ["O", 0.894, 0.9875, 0.6858], ["O", 0.9532, 0.2125, 0.7455], ["O", 0.3314, 0.0355, 0.6873], ["B", 0.6449, 0.0804, 0.8145], ["O", 0.1622, 0.3297, 0.9701], ["B", 0.4945, 0.7572, 0.5848], ["O", 0.6708, 0.8369, 0.9693], ["O", 0.9942, 0.8065, 0.9375], ["Ca", 0.1351, 0.6733, 0.9479], ["O", 0.0006, 0.4621, 0.5229], ["Ca", 0.4904, 0.4275, 0.6009], ["Ca", 0.7021, 0.6776, 0.9469], ["B", 0.2133, 0.7277, 0.615], ["O", 0.7154, 0.6712, 0.9045], ["O", 0.1244, 0.0784, 0.5909], ["Ca", 0.8222, 0.3733, 0.5583], ["O", 0.1599, 0.0447, 0.8977], ["Ca", 0.7288, 0.0907, 0.7582], ["Ca", 0.0661, 0.1383, 0.5555], ["O", 0.3335, 0.6837, 0.968], ["B", 0.7807, 0.9039, 0.6742], ["O", 0.1474, 0.1868, 0.7241], ["O", 0.6316, 0.297, 0.9716], ["O", 0.859, 0.7158, 0.523], ["O", 0.1884, 0.86, 0.5213], ["B", 0.3697, 0.4617, 0.6444], ["O", 0.6711, 0.8393, 0.5241], ["B", 0.9138, 0.6988, 0.6804], ["Ca", 0.2045, 0.7321, 0.5548], ["Ca", 0.0225, 0.8394, 0.591], ["O", 0.5131, 0.936, 0.9042], ["O", 0.3819, 0.1834, 0.6], ["O", 0.2569, 0.7907, 0.6366], ["Ca", 0.1113, 0.0283, 0.696], ["O", 0.5113, 0.3018, 0.6913], ["Ca", 0.5867, 0.4366, 0.8779], ["B", 0.9219, 0.8535, 0.5341], ["O", 0.6919, 0.079, 0.871], ["B", 0.0579, 0.623, 0.8828], ["O", 0.0876, 0.5022, 0.8828], ["O", 0.9251, 0.6053, 0.5754], ["B", 0.5942, 0.7854, 0.7255], ["O", 0.6717, 0.3407, 0.5247], ["O", 0.0012, 0.9672, 0.9704], ["O", 0.4431, 0.2087, 0.8552], ["B", 0.1899, 0.5018, 0.6284], ["O", 0.2298, 0.5867, 0.6895], ["O", 0.4954, 0.0272, 0.9718], ["Ca", 0.8031, 0.3194, 0.9452], ["O", 0.5032, 0.6302, 0.5827], ["O", 0.6603, 0.3238, 0.9081], ["B", 0.053, 0.2038, 0.735], ["B", 0.7952, 0.5791, 0.5846], ["O", 0.4576, 0.9991, 0.5217], ["O", 0.6675, 0.4722, 0.5736], ["B", 0.6076, 0.0118, 0.8481], ["Ca", 0.3504, 0.683, 0.8889], ["O", 0.3672, 0.1648, 0.9707], ["Ca", 0.8282, 0.3328, 0.8801], ["O", 0.5149, 0.5087, 0.9694], ["O", 0.6675, 0.1243, 0.7923], ["O", 0.1378, 0.324, 0.5216], ["Ca", 0.3242, 0.0096, 0.8783], ["O", 0.0417, 0.7934, 0.6866], ["O", 0.8712, 0.6997, 0.973], ["O", 0.8344, 0.1641, 0.9686], ["O", 0.2847, 0.4479, 0.6246], ["O", 0.1959, 0.5486, 0.9209], ["B", 0.2189, 0.5054, 0.6712], ["Ca", 0.3325, 0.4758, 0.9445], ["Ca", 0.6482, 0.7353, 0.6229], ["Ca", 0.6239, 0.9952, 0.5468], ["O", 0.588, 0.6812, 0.714], ["O", 0.131, 0.487, 0.651], ["O", 0.5555, 0.8494, 0.6039], ["Ca", 0.018, 0.1564, 0.946], ["B", 0.3158, 0.9939, 0.5316], ["O", 0.9183, 0.5854, 0.8838], ["Ca", 0.6609, 0.6608, 0.5503], ["O", 0.3214, 0.1296, 0.5219], ["O", 0.2196, 0.2563, 0.9224]]}, "structure_after_r2scan": {"lattice_angstrom": [[9.228, 5.328, 0.0], [-9.228, 5.328, 0.0], [0.0, 0.0, 55.505]], "sites_fractional": [["Si", 0.0003, 0.496, 0.4934], ["Si", 0.1675, 0.8337, 0.4917], ["Si", 0.9996, 0.9986, 0.4914], ["Si", 0.1645, 0.3331, 0.4919], ["Si", 0.3286, 0.6636, 0.495], ["Si", 0.3302, 0.1598, 0.493], ["Si", 0.4958, 0.4959, 0.4955], ["Si", 0.6639, 0.8324, 0.4953], ["Si", 0.4914, 0.9985, 0.4932], ["Si", 0.6664, 0.3346, 0.4957], ["Si", 0.8369, 0.6736, 0.4929], ["Si", 0.8383, 0.1705, 0.4941], ["C", 0.164, 0.6646, 0.4824], ["C", 0.3309, 0.9988, 0.4803], ["C", 0.1665, 0.1664, 0.4823], ["C", 0.3331, 0.4995, 0.4827], ["C", 0.4973, 0.8325, 0.4835], ["C", 0.4979, 0.3307, 0.4835], ["C", 0.6645, 0.665, 0.4835], ["C", 0.8316, 0.9998, 0.4829], ["C", 0.6664, 0.1661, 0.484], ["C", 0.8341, 0.5022, 0.4838], ["C", 0.0014, 0.8342, 0.4809], ["C", 0.9991, 0.3326, 0.4809], ["Si", 0.1662, 0.666, 0.4484], ["Si", 0.3332, 0.9999, 0.4474], ["Si", 0.1671, 0.1668, 0.448], ["Si", 0.3338, 0.5003, 0.4486], ["Si", 0.4995, 0.8329, 0.449], ["Si", 0.4997, 0.3329, 0.449], ["Si", 0.6656, 0.666, 0.4489], ["Si", 0.8322, 1.0, 0.4486], ["Si", 0.6667, 0.1664, 0.4491], ["Si", 0.8333, 0.5004, 0.4489], ["Si", 0.0002, 0.8331, 0.4475], ["Si", 0.9996, 0.3332, 0.4477], ["C", 0.1667, 0.5, 0.4371], ["C", 0.3333, 0.8333, 0.4371], ["C", 0.1667, 1.0, 0.4371], ["C", 0.3333, 0.3333, 0.4371], ["C", 0.5, 0.6667, 0.4371], ["C", 0.5, 0.1667, 0.4371], ["C", 0.6667, 0.5, 0.4371], ["C", 0.8333, 0.8333, 0.4371], ["C", 0.6667, 1.0, 0.4371], ["C", 0.8333, 0.3333, 0.4371], ["C", 0.0, 0.6667, 0.4371], ["C", 0.0, 0.1667, 0.4371], ["Si", 0.1667, 0.5, 0.403], ["Si", 0.3333, 0.8333, 0.403], ["Si", 0.1667, 1.0, 0.403], ["Si", 0.3333, 0.3333, 0.403], ["Si", 0.5, 0.6667, 0.403], ["Si", 0.5, 0.1667, 0.403], ["Si", 0.6667, 0.5, 0.403], ["Si", 0.8333, 0.8333, 0.403], ["Si", 0.6667, 1.0, 0.403], ["Si", 0.8333, 0.3333, 0.403], ["Si", 0.0, 0.6667, 0.403], ["Si", 0.0, 0.1667, 0.403], ["C", 0.1667, 0.6667, 0.3916], ["C", 0.3333, 0.0, 0.3916], ["C", 0.1667, 0.1667, 0.3916], ["C", 0.3333, 0.5, 0.3916], ["C", 0.5, 0.8333, 0.3916], ["C", 0.5, 0.3333, 0.3916], ["C", 0.6667, 0.6667, 0.3916], ["C", 0.8333, 0.0, 0.3916], ["C", 0.6667, 0.1667, 0.3916], ["C", 0.8333, 0.5, 0.3916], ["C", 0.0, 0.8333, 0.3916], ["C", 0.0, 0.3333, 0.3916], ["Si", 0.1667, 0.6667, 0.3576], ["Si", 0.3333, 0.0, 0.3576], ["Si", 0.1667, 0.1667, 0.3576], ["Si", 0.3333, 0.5, 0.3576], ["Si", 0.5, 0.8333, 0.3576], ["Si", 0.5, 0.3333, 0.3576], ["Si", 0.6667, 0.6667, 0.3576], ["Si", 0.8333, 0.0, 0.3576], ["Si", 0.6667, 0.1667, 0.3576], ["Si", 0.8333, 0.5, 0.3576], ["Si", 0.0, 0.8333, 0.3576], ["Si", 0.0, 0.3333, 0.3576], ["C", 1.0, 0.5, 0.3464], ["C", 0.1667, 0.8333, 0.3464], ["C", 0.0, 0.0, 0.3464], ["C", 0.1667, 0.3333, 0.3464], ["C", 0.3333, 0.6667, 0.3464], ["C", 0.3333, 0.1667, 0.3464], ["C", 0.5, 0.5, 0.3464], ["C", 0.6667, 0.8333, 0.3464], ["C", 0.5, 1.0, 0.3464], ["C", 0.6667, 0.3333, 0.3464], ["C", 0.8333, 0.6667, 0.3464], ["C", 0.8333, 0.1667, 0.3464], ["Si", 1.0, 0.5, 0.3123], ["Si", 0.1667, 0.8333, 0.3123], ["Si", 0.0, 0.0, 0.3123], ["Si", 0.1667, 0.3333, 0.3123], ["Si", 0.3333, 0.6667, 0.3123], ["Si", 0.3333, 0.1667, 0.3123], ["Si", 0.5, 0.5, 0.3123], ["Si", 0.6667, 0.8333, 0.3123], ["Si", 0.5, 1.0, 0.3123], ["Si", 0.6667, 0.3333, 0.3123], ["Si", 0.8333, 0.6667, 0.3123], ["Si", 0.8333, 0.1667, 0.3123], ["C", 0.1667, 0.6667, 0.3009], ["C", 0.3333, 0.0, 0.3009], ["C", 0.1667, 0.1667, 0.3009], ["C", 0.3333, 0.5, 0.3009], ["C", 0.5, 0.8333, 0.3009], ["C", 0.5, 0.3333, 0.3009], ["C", 0.6667, 0.6667, 0.3009], ["C", 0.8333, 0.0, 0.3009], ["C", 0.6667, 0.1667, 0.3009], ["C", 0.8333, 0.5, 0.3009], ["C", 0.0, 0.8333, 0.3009], ["C", 0.0, 0.3333, 0.3009], ["H", 0.1667, 0.6667, 0.2816], ["H", 0.3333, 0.0, 0.2816], ["H", 0.1667, 0.1667, 0.2816], ["H", 0.3333, 0.5, 0.2816], ["H", 0.5, 0.8333, 0.2816], ["H", 0.5, 0.3333, 0.2816], ["H", 0.6667, 0.6667, 0.2816], ["H", 0.8333, 0.0, 0.2816], ["H", 0.6667, 0.1667, 0.2816], ["H", 0.8333, 0.5, 0.2816], ["H", 0.0, 0.8333, 0.2816], ["H", 0.0, 0.3333, 0.2816], ["Si", 0.9947, 0.4953, 0.9991], ["Si", 0.1635, 0.8351, 0.0019], ["Si", 0.9999, 0.9943, 0.0006], ["Si", 0.1657, 0.3329, 0.9994], ["Si", 0.3332, 0.6688, 0.9983], ["Si", 0.3365, 0.1666, 0.0001], ["Si", 0.5031, 0.501, 0.9989], ["Si", 0.6689, 0.834, 0.9988], ["Si", 0.4992, 0.0032, 0.0014], ["Si", 0.6603, 0.3285, 0.0012], ["Si", 0.8377, 0.6697, 0.0022], ["Si", 0.8336, 0.1648, 0.9986], ["C", 0.1646, 0.6653, 0.0103], ["C", 0.3319, 0.9993, 0.0123], ["C", 0.1673, 0.1651, 0.0103], ["C", 0.3344, 0.5019, 0.01], ["C", 0.5005, 0.8345, 0.0102], ["C", 0.4983, 0.3342, 0.0119], ["C", 0.6679, 0.6677, 0.0111], ["C", 0.8348, 0.9997, 0.0106], ["C", 0.6686, 0.1662, 0.0118], ["C", 0.8298, 0.497, 0.011], ["C", 0.0005, 0.8338, 0.0137], ["C", 0.9988, 0.332, 0.0109], ["Si", 0.1663, 0.6658, 0.0449], ["Si", 0.3329, 0.9999, 0.0458], ["Si", 0.1669, 0.1663, 0.0449], ["Si", 0.3336, 0.5006, 0.0446], ["Si", 0.5001, 0.8332, 0.0449], ["Si", 0.4994, 0.3338, 0.0455], ["Si", 0.6665, 0.6668, 0.0452], ["Si", 0.8335, 0.0, 0.0449], ["Si", 0.6677, 0.1666, 0.0455], ["Si", 0.8324, 0.4988, 0.0453], ["Si", 0.0, 0.8338, 0.0465], ["Si", 0.9995, 0.3329, 0.0449], ["C", 0.1667, 0.5, 0.0566], ["C", 0.3333, 0.8333, 0.0566], ["C", 0.1667, 1.0, 0.0566], ["C", 0.3333, 0.3333, 0.0566], ["C", 0.5, 0.6667, 0.0566], ["C", 0.5, 0.1667, 0.0566], ["C", 0.6667, 0.5, 0.0566], ["C", 0.8333, 0.8333, 0.0566], ["C", 0.6667, 1.0, 0.0566], ["C", 0.8333, 0.3333, 0.0566], ["C", 0.0, 0.6667, 0.0566], ["C", 0.0, 0.1667, 0.0566], ["Si", 0.1667, 0.5, 0.0907], ["Si", 0.3333, 0.8333, 0.0907], ["Si", 0.1667, 1.0, 0.0907], ["Si", 0.3333, 0.3333, 0.0907], ["Si", 0.5, 0.6667, 0.0907], ["Si", 0.5, 0.1667, 0.0907], ["Si", 0.6667, 0.5, 0.0907], ["Si", 0.8333, 0.8333, 0.0907], ["Si", 0.6667, 1.0, 0.0907], ["Si", 0.8333, 0.3333, 0.0907], ["Si", 0.0, 0.6667, 0.0907], ["Si", 0.0, 0.1667, 0.0907], ["C", 0.1667, 0.6667, 0.1021], ["C", 0.3333, 0.0, 0.1021], ["C", 0.1667, 0.1667, 0.1021], ["C", 0.3333, 0.5, 0.1021], ["C", 0.5, 0.8333, 0.1021], ["C", 0.5, 0.3333, 0.1021], ["C", 0.6667, 0.6667, 0.1021], ["C", 0.8333, 0.0, 0.1021], ["C", 0.6667, 0.1667, 0.1021], ["C", 0.8333, 0.5, 0.1021], ["C", 0.0, 0.8333, 0.1021], ["C", 0.0, 0.3333, 0.1021], ["Si", 0.1667, 0.6667, 0.1361], ["Si", 0.3333, 0.0, 0.1361], ["Si", 0.1667, 0.1667, 0.1361], ["Si", 0.3333, 0.5, 0.1361], ["Si", 0.5, 0.8333, 0.1361], ["Si", 0.5, 0.3333, 0.1361], ["Si", 0.6667, 0.6667, 0.1361], ["Si", 0.8333, 0.0, 0.1361], ["Si", 0.6667, 0.1667, 0.1361], ["Si", 0.8333, 0.5, 0.1361], ["Si", 0.0, 0.8333, 0.1361], ["Si", 0.0, 0.3333, 0.1361], ["C", 1.0, 0.5, 0.1473], ["C", 0.1667, 0.8333, 0.1473], ["C", 0.0, 0.0, 0.1473], ["C", 0.1667, 0.3333, 0.1473], ["C", 0.3333, 0.6667, 0.1473], ["C", 0.3333, 0.1667, 0.1473], ["C", 0.5, 0.5, 0.1473], ["C", 0.6667, 0.8333, 0.1473], ["C", 0.5, 1.0, 0.1473], ["C", 0.6667, 0.3333, 0.1473], ["C", 0.8333, 0.6667, 0.1473], ["C", 0.8333, 0.1667, 0.1473], ["Si", 1.0, 0.5, 0.1814], ["Si", 0.1667, 0.8333, 0.1814], ["Si", 0.0, 0.0, 0.1814], ["Si", 0.1667, 0.3333, 0.1814], ["Si", 0.3333, 0.6667, 0.1814], ["Si", 0.3333, 0.1667, 0.1814], ["Si", 0.5, 0.5, 0.1814], ["Si", 0.6667, 0.8333, 0.1814], ["Si", 0.5, 1.0, 0.1814], ["Si", 0.6667, 0.3333, 0.1814], ["Si", 0.8333, 0.6667, 0.1814], ["Si", 0.8333, 0.1667, 0.1814], ["C", 0.1667, 0.6667, 0.1928], ["C", 0.3333, 0.0, 0.1928], ["C", 0.1667, 0.1667, 0.1928], ["C", 0.3333, 0.5, 0.1928], ["C", 0.5, 0.8333, 0.1928], ["C", 0.5, 0.3333, 0.1928], ["C", 0.6667, 0.6667, 0.1928], ["C", 0.8333, 0.0, 0.1928], ["C", 0.6667, 0.1667, 0.1928], ["C", 0.8333, 0.5, 0.1928], ["C", 0.0, 0.8333, 0.1928], ["C", 0.0, 0.3333, 0.1928], ["H", 0.1667, 0.6667, 0.2121], ["H", 0.3333, 0.0, 0.2121], ["H", 0.1667, 0.1667, 0.2121], ["H", 0.3333, 0.5, 0.2121], ["H", 0.5, 0.8333, 0.2121], ["H", 0.5, 0.3333, 0.2121], ["H", 0.6667, 0.6667, 0.2121], ["H", 0.8333, 0.0, 0.2121], ["H", 0.6667, 0.1667, 0.2121], ["H", 0.8333, 0.5, 0.2121], ["H", 0.0, 0.8333, 0.2121], ["H", 0.0, 0.3333, 0.2121], ["Ca", 0.3158, 0.4926, 0.55], ["O", 0.3113, 0.2934, 0.572], ["Ca", 0.5246, 0.8729, 0.9471], ["O", 0.2082, 0.7923, 0.5969], ["Ca", 0.6414, 0.5837, 0.6801], ["O", 0.1795, 0.5897, 0.6189], ["O", 0.1757, 0.7567, 0.8842], ["O", 0.7111, 0.9828, 0.8325], ["O", 0.5103, 0.1547, 0.9374], ["O", 0.4934, 0.5766, 0.8828], ["Ca", 0.3299, 0.8393, 0.6734], ["O", 0.9987, 0.9837, 0.5213], ["B", 0.2532, 0.1732, 0.9098], ["O", 0.5998, 0.1039, 0.8347], ["O", 0.7227, 0.8208, 0.658], ["B", 0.5289, 0.238, 0.9178], ["Ca", 0.437, 1.0, 0.5941], ["B", 0.5681, 0.9631, 0.8841], ["O", 0.8161, 0.668, 0.6008], ["B", 0.0031, 0.8312, 0.9626], ["O", 0.3113, 0.6521, 0.5238], ["O", 0.7054, 0.3483, 0.8504], ["O", 0.52, 0.6853, 0.9216], ["O", 0.3904, 0.5021, 0.6721], ["O", 0.8986, 0.8644, 0.5572], ["B", 0.5782, 0.6449, 0.9026], ["O", 0.8742, 0.1997, 0.524], ["B", 0.4931, 0.1612, 0.9633], ["O", 0.5006, 0.8857, 0.8626], ["Ca", 0.9641, 0.8025, 0.8997], ["O", 0.6949, 0.927, 0.7376], ["O", 0.4035, 0.7436, 0.5675], ["B", 0.0831, 0.4494, 0.9086], ["B", 0.0168, 0.3398, 0.5317], ["O", 0.1385, 0.8401, 0.9724], ["O", 0.8738, 0.643, 0.6748], ["B", 0.5085, 0.2247, 0.686], ["O", 0.4106, 0.2289, 0.9051], ["O", 0.9793, 0.4886, 0.9697], ["O", 0.9633, 0.3281, 0.9158], ["B", 0.2638, 0.1796, 0.5892], ["O", 0.4873, 0.4896, 0.525], ["O", 0.5455, 0.5188, 0.6403], ["O", 0.3001, 0.9754, 0.557], ["B", 0.5845, 0.2222, 0.8468], ["O", 0.6195, 0.1485, 0.5693], ["O", 0.0355, 0.3468, 0.5568], ["Ca", 0.4895, 0.2425, 0.5516], ["O", 0.9612, 0.0212, 0.6732], ["O", 0.0296, 0.2092, 0.7479], ["O", 0.4107, 0.0943, 0.682], ["B", 0.6914, 0.0785, 0.8183], ["O", 0.1619, 0.3266, 0.9704], ["B", 0.4946, 0.7427, 0.5844], ["O", 0.67, 0.834, 0.9694], ["O", 0.9921, 0.8051, 0.9375], ["Ca", 0.1361, 0.6711, 0.9492], ["O", 0.0055, 0.4675, 0.5229], ["Ca", 0.5044, 0.4208, 0.6007], ["Ca", 0.7025, 0.6752, 0.9475], ["B", 0.2349, 0.7428, 0.6173], ["O", 0.7146, 0.6627, 0.9045], ["O", 0.1198, 0.0831, 0.591], ["Ca", 0.8166, 0.3567, 0.5563], ["O", 0.1647, 0.0435, 0.8988], ["Ca", 0.8068, 0.1102, 0.7626], ["Ca", 0.0638, 0.1421, 0.5545], ["O", 0.3333, 0.6806, 0.9684], ["B", 0.8406, 0.9219, 0.666], ["O", 0.1927, 0.1884, 0.7174], ["O", 0.6311, 0.2967, 0.9717], ["O", 0.8602, 0.7169, 0.5227], ["O", 0.1837, 0.8525, 0.5214], ["B", 0.4154, 0.4941, 0.6473], ["O", 0.6679, 0.8337, 0.5246], ["B", 0.9971, 0.7426, 0.6796], ["Ca", 0.1807, 0.7019, 0.5528], ["Ca", 0.0434, 0.8477, 0.586], ["O", 0.5003, 0.9335, 0.9049], ["O", 0.3718, 0.178, 0.6026], ["O", 0.32, 0.8321, 0.6352], ["Ca", 0.1862, 0.0868, 0.6831], ["O", 0.5945, 0.3545, 0.6902], ["Ca", 0.5925, 0.4317, 0.8781], ["B", 0.9199, 0.8547, 0.5336], ["O", 0.6989, 0.0738, 0.8745], ["B", 0.0609, 0.6199, 0.8829], ["O", 0.0894, 0.4982, 0.8835], ["O", 0.9389, 0.6035, 0.571], ["B", 0.6908, 0.8273, 0.7249], ["O", 0.6706, 0.3414, 0.5247], ["O", 1.0, 0.9652, 0.9707], ["O", 0.4543, 0.1808, 0.8558], ["B", 0.2261, 0.5382, 0.6365], ["O", 0.3479, 0.6707, 0.6951], ["O", 0.4953, 0.0273, 0.9719], ["Ca", 0.8038, 0.317, 0.9466], ["O", 0.5243, 0.6276, 0.5844], ["O", 0.6626, 0.3227, 0.9081], ["B", 0.1125, 0.2006, 0.7328], ["B", 0.8156, 0.5781, 0.5827], ["O", 0.453, 0.9959, 0.5225], ["O", 0.6815, 0.4664, 0.5742], ["B", 0.63, 0.0021, 0.8511], ["Ca", 0.3518, 0.6738, 0.8899], ["O", 0.3663, 0.1642, 0.9709], ["Ca", 0.8338, 0.3308, 0.8817], ["O", 0.5159, 0.5078, 0.9697], ["O", 0.7326, 0.1277, 0.7965], ["O", 0.1416, 0.3268, 0.5217], ["Ca", 0.329, 0.0019, 0.882], ["O", 0.1234, 0.848, 0.684], ["O", 0.8714, 0.6983, 0.9731], ["O", 0.8342, 0.1613, 0.969], ["O", 0.3092, 0.4737, 0.631], ["O", 0.1968, 0.5465, 0.9218], ["B", 0.3132, 0.5764, 0.6779], ["Ca", 0.3325, 0.4739, 0.9458], ["Ca", 0.6828, 0.7516, 0.6167], ["Ca", 0.5951, 0.9619, 0.5482], ["O", 0.6946, 0.7328, 0.712], ["O", 0.2089, 0.5603, 0.6606], ["O", 0.5723, 0.8586, 0.5994], ["Ca", 0.018, 0.1526, 0.947], ["B", 0.307, 0.984, 0.5319], ["O", 0.9214, 0.5834, 0.8833], ["Ca", 0.667, 0.6483, 0.5488], ["O", 0.3142, 0.1223, 0.5225], ["O", 0.2187, 0.2574, 0.9223]]}, "definitions": "The barrier for holes is the channel's valence edge less the insulator's, and that for electrons is the insulator's conduction edge less the channel's. By our own rule, the glass's valence edge passes over one filled level for every 20 anions, which in oxides usually puts it 0.2 to 0.7 eV under the highest, and with nitrogen can put it further. Its conduction edge passes over up to as many empty levels that are spread over fewer than ten atoms.", "run_times": ["r²SCAN and HSE06 on the channel's crystal (8 atoms): 8 s on 16 vCPUs (Intel Xeon).", "melt, quench and vibrations of the glass with PET-MAD, 6 runs (126 atoms): 2,785 to 2,914 s each on 4 vCPUs (AMD EPYC).", "r²SCAN relaxation of the glass in the DFT code, 6 runs (126 atoms): 351 to 1,269 s each on 16 vCPUs (AMD EPYC).", "levels of the glass in the DFT code, once with HSE06 and twice with dielectric-dependent PBE0, 6 runs (126 atoms): 346 to 601 s each on 16 vCPUs (AMD EPYC, Intel Xeon).", "melt and quench of the insulator on the channel with PET-MAD, 10 runs (297 atoms): 1,559 to 2,600 s each on 16 vCPUs (AMD EPYC).", "r²SCAN relaxation of the stack in the DFT code, 10 runs (393 atoms): 287 to 951 s each on 16 vCPUs (AMD EPYC, Intel Xeon)."]}